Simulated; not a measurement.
{"formula": "Ba3Sb2O6", "space_group": "P-1", "property": "phonon spectrum", "method": {"name": "harmonic phonons by finite displacements in r²SCAN", "program": "The DFT code for the forces and phonopy 4.13 for the interpolation, with our own scripts for the force constants and sums", "known_error": "In our tests of r²SCAN on insulators without moments, the highest optical frequency at Γ, without any longitudinal shift, was typically 1.3% from the measured one (91 crystals) and the entropy at 298 K 1.2% (62), with nine in ten within about 6 and 4%, but one soft polar mode was 30% too low."}, "notes": ["The force constants are from frozen waves at 8 distinct wavevectors, on a superlattice that is at least 12 Å across.", "The LO–TO splitting is from Born charges and ε∞ found by perturbation theory with r²SCAN.", "The optical frequencies at Γ are without the shift of the longitudinal modes.", "The sums over the modes are given whether or not the crystal survives to each temperature, and leave out anharmonicity and thermal expansion.", "An instability between the calculated wavevectors could be missed, as could a weak one to a uniform strain.", "The Debye temperature is that of a Debye spectrum with the same mean frequency, and can lie far from the usual one, which rests on the sound waves.", "The dispersion's lines are in the reciprocal axes of the conventional cell, and run from Γ up to the wave that doubles the primitive cell. A point with * is interpolated, which is least sure for the lowest branches, and can make a real mode imaginary. At ζ = 0 the longitudinal modes have their shift for that direction. Only the lowest and the highest modes are listed, and … stands for the rest.", "Wavevectors q are in the reciprocal axes of the conventional cell.", "The values leave out spin–orbit coupling.", "The remaining notes are on the crystal's structure and ground state.", "The gap in r²SCAN is typically 20 to 30% too narrow, by our tests."], "structure": {"cell": {"a": 6.166, "b": 9.799, "c": 12.159, "alpha": 105.02, "beta": 90.39, "gamma": 107.98}, "sites": [["Ba", "1a", 0, 0, 0], ["Ba", "2i", 0.1498, 0.2753, 0.7886], ["Ba", "2i", 0.2201, 0.3971, 0.2041], ["Ba", "2i", 0.3893, 0.7895, 0.4392], ["Ba", "2i", 0.4866, 0.966, 0.7996], ["Sb", "2i", 0.0453, 0.0986, 0.3777], ["Sb", "2i", 0.2387, 0.4956, 0.583], ["Sb", "2i", 0.3167, 0.6644, 0.9936], ["O", "2i", 0.0102, 0.5654, 0.3223], ["O", "2i", 0.0276, 0.1108, 0.22], ["O", "2i", 0.0664, 0.7487, 0.012], ["O", "2i", 0.2056, 0.9514, 0.3455], ["O", "2i", 0.2663, 0.0384, 0.6386], ["O", "2i", 0.3776, 0.7082, 0.6556], ["O", "2i", 0.3907, 0.68, 0.1516], ["O", "2i", 0.4353, 0.4184, 0.6584], ["O", "2i", 0.4365, 0.1616, 0.0205]], "relaxed_in": "r²SCAN", "starting_structure": "a measured one from the Crystallography Open Database"}, "values": {"has_imaginary_modes": false, "highest_frequency_cm-1": 703, "optical_frequencies_at_gamma_cm-1": [39, 40, 44, 47, 50, 52, 54, 56, 57, 63, 66, 67, 70, 72, 74, 77, 79, 80, 83, 84, 90, 91, 92, 93, 96, 98, 100, 107, 108, 111, 116, 116, 117, 120, 122, 126, 129, 129, 134, 135, 139, 141, 142, 146, 150, 154, 157, 158, 162, 164, 172, 172, 180, 185, 188, 190, 197, 205, 211, 214, 278, 279, 281, 285, 290, 294, 302, 305, 308, 310, 325, 325, 341, 357, 357, 366, 385, 397, 567, 571, 578, 582, 584, 589, 592, 598, 604, 612, 617, 652, 659, 669, 679, 682, 690, 697], "highest_longitudinal_frequency_at_gamma_cm-1": 699, "frequencies_at_zone_boundary_cm-1": {"q = (0, 1/2, 0)": [22, 31, 32, 35, 39, 41, 43, 48, 49, 55, 55, 59, 59, 63, 64, 67, 72, 73, 78, 79, 81, 83, 88, 89, 90, 92, 93, 100, 100, 103, 105, 108, 111, 114, 117, 119, 120, 120, 125, 126, 130, 132, 137, 137, 141, 144, 146, 151, 156, 159, 161, 165, 166, 170, 180, 182, 183, 189, 190, 195, 208, 212, 232, 280, 280, 281, 285, 292, 297, 303, 304, 310, 313, 324, 345, 346, 357, 373, 375, 385, 388, 567, 571, 580, 582, 584, 590, 592, 598, 598, 628, 636, 648, 675, 680, 681, 682, 692, 702], "q = (1/2, 0, 1/2)": [23, 36, 42, 43, 45, 49, 49, 53, 54, 60, 61, 63, 65, 65, 70, 70, 74, 74, 76, 76, 79, 79, 83, 85, 88, 93, 94, 98, 101, 101, 106, 106, 109, 113, 115, 120, 123, 123, 127, 130, 131, 134, 135, 138, 139, 144, 146, 149, 152, 162, 168, 171, 172, 175, 176, 182, 185, 192, 192, 204, 206, 229, 232, 282, 282, 292, 297, 299, 304, 306, 307, 308, 312, 332, 336, 336, 341, 350, 350, 381, 382, 579, 581, 584, 585, 595, 599, 599, 615, 618, 633, 635, 657, 662, 662, 675, 677, 684, 688], "q = (0, 0, 1/2)": [25, 28, 30, 30, 36, 40, 41, 48, 51, 52, 58, 60, 62, 67, 68, 69, 71, 73, 78, 78, 80, 85, 85, 88, 90, 94, 95, 99, 102, 105, 105, 107, 109, 111, 115, 116, 120, 125, 126, 131, 132, 135, 137, 139, 139, 145, 145, 149, 156, 161, 161, 165, 169, 173, 177, 184, 188, 188, 192, 201, 202, 207, 213, 278, 280, 283, 285, 291, 297, 298, 306, 311, 319, 329, 335, 350, 351, 365, 370, 396, 398, 567, 571, 578, 582, 584, 592, 598, 600, 608, 610, 625, 655, 667, 676, 682, 689, 694, 695], "q = (1/2, 0, 0)": [26, 33, 44, 44, 46, 48, 50, 50, 56, 58, 62, 63, 64, 66, 68, 70, 72, 74, 74, 78, 79, 80, 81, 86, 88, 91, 94, 98, 99, 100, 105, 108, 109, 112, 113, 119, 121, 124, 126, 130, 131, 134, 138, 142, 143, 143, 149, 149, 156, 162, 165, 165, 174, 176, 177, 179, 184, 185, 197, 207, 207, 230, 231, 282, 283, 292, 296, 298, 304, 305, 305, 311, 313, 332, 334, 334, 343, 350, 351, 380, 383, 577, 581, 582, 588, 594, 599, 600, 613, 625, 626, 645, 645, 662, 671, 673, 678, 680, 689], "q = (1/2, 1/2, 0)": [30, 33, 38, 39, 46, 49, 50, 51, 55, 58, 60, 64, 65, 66, 68, 69, 70, 76, 76, 80, 81, 82, 84, 85, 90, 90, 92, 95, 98, 99, 109, 111, 114, 114, 115, 117, 120, 123, 128, 131, 135, 135, 135, 136, 142, 143, 149, 151, 156, 160, 164, 166, 173, 176, 180, 181, 186, 188, 195, 205, 207, 222, 236, 281, 283, 293, 294, 299, 300, 302, 305, 308, 316, 326, 332, 342, 344, 349, 353, 381, 381, 575, 582, 584, 590, 596, 599, 600, 606, 615, 639, 650, 650, 660, 663, 676, 679, 683, 684], "q = (0, 1/2, 1/2)": [31, 32, 32, 35, 36, 37, 44, 47, 50, 52, 53, 58, 63, 65, 67, 73, 73, 74, 75, 77, 78, 81, 84, 87, 92, 93, 96, 96, 97, 104, 106, 108, 110, 110, 113, 118, 122, 124, 126, 129, 130, 132, 138, 138, 139, 142, 146, 150, 154, 161, 162, 164, 168, 169, 179, 180, 182, 190, 192, 207, 208, 209, 221, 278, 281, 282, 286, 292, 299, 300, 307, 308, 312, 321, 346, 355, 356, 359, 381, 387, 389, 567, 571, 580, 582, 584, 590, 592, 595, 602, 615, 653, 661, 672, 674, 680, 683, 685, 703], "q = (1/2, 1/2, 1/2)": [31, 35, 37, 39, 44, 49, 50, 51, 55, 56, 58, 62, 65, 69, 69, 70, 73, 74, 77, 81, 82, 83, 86, 87, 88, 88, 92, 98, 102, 104, 108, 108, 113, 113, 116, 116, 119, 119, 129, 129, 130, 133, 137, 138, 140, 145, 146, 153, 154, 164, 165, 167, 171, 175, 182, 185, 187, 189, 190, 204, 207, 221, 236, 281, 282, 292, 294, 297, 302, 304, 308, 309, 315, 326, 331, 341, 346, 349, 352, 379, 383, 579, 579, 586, 587, 596, 597, 600, 614, 615, 632, 643, 654, 655, 670, 676, 680, 682, 683]}, "dispersion_cm-1": {"(ζ, 0, 0)": {"ζ = 0": [0, 0, 0, 40, 40, 45, 47, 52, 52, 54, 57, 59, 63, 66, 67, 71, 74, "…", 674, 682, 682, 691, 697], "ζ = 1/4*": [25, 29, 32, 43, 45, 45, 50, 53, 56, 57, 59, 61, 63, 66, 67, "…", 672, 676, 680, 684, 694], "ζ = 1/2": [26, 33, 44, 44, 46, 48, 50, 50, 56, 58, 62, 63, 64, 66, 69, "…", 671, 673, 678, 680, 689]}, "(0, ζ, 0)": {"ζ = 0": [0, 0, 0, 39, 40, 46, 47, 52, 52, 54, 57, 59, 63, 66, 67, 70, 73, "…", 674, 682, 689, 697, 697], "ζ = 1/4*": [18, 19, 30, 34, 38, 43, 47, 49, 51, 52, 56, 57, 60, 63, 65, "…", 677, 680, 687, 693, 701], "ζ = 1/2": [22, 31, 32, 35, 39, 41, 43, 48, 49, 55, 55, 59, 59, 63, 64, "…", 680, 681, 682, 692, 702]}, "(0, 0, ζ)": {"ζ = 0": [0, 0, 0, 39, 40, 46, 47, 51, 52, 54, 57, 58, 63, 66, 67, 71, 73, "…", 675, 682, 690, 691, 697], "ζ = 1/4*": [14, 16, 22, 36, 38, 42, 46, 48, 51, 56, 58, 60, 63, 65, 68, "…", 676, 682, 689, 692, 697], "ζ = 1/2": [25, 28, 30, 30, 36, 40, 41, 48, 51, 52, 58, 60, 62, 67, 68, "…", 676, 682, 689, 694, 695]}}, "density_of_states": {"bin_width_cm-1": 40, "percent_of_modes": [4, 17, 16, 13, 10, 3, 0, 10, 5, 3, 0, 0, 0, 0, 7, 3, 5, 3]}, "mean_frequency_cm-1": 244, "mean_frequency_by_element_cm-1": {"Ba": 95, "Sb": 169, "O": 344}, "debye_temperature_of_the_mean_frequency_K": 469, "widest_gap_cm-1": 169, "branch_groups": [{"branches": 63, "range_cm-1": [0, 236], "kinetic_energy_percent": {"Ba": 43, "O": 34, "Sb": 24}}, {"branches": 18, "range_cm-1": [278, 398], "kinetic_energy_percent": {"O": 91}}, {"branches": 18, "range_cm-1": [567, 703], "kinetic_energy_percent": {"O": 90}}], "zero_point_energy_meV_per_atom": 45.5, "vibrational_free_energy_meV_per_atom": {"50 K": 45, "100 K": 40, "200 K": 21, "298 K": -7, "600 K": -134, "1000 K": -359}, "vibrational_entropy_J_per_K_mol_atoms": {"50 K": 4.9, "100 K": 12.3, "200 K": 23.6, "298 K": 31.7, "600 K": 47.6, "1000 K": 60.0}, "isochoric_heat_capacity_J_per_K_mol_atoms": {"50 K": 7.8, "100 K": 13.6, "200 K": 18.9, "298 K": 21.4, "600 K": 23.8, "1000 K": 24.5}, "isochoric_specific_heat_at_298_K_J_per_g_K": 0.313, "mean_on_site_force_constant_N_per_m": {"Ba": 93, "Sb": 395, "O": 152}, "rms_displacement_along_one_axis_at_298_K_Å": {"Ba": 0.117, "Sb": 0.102, "O": 0.153}, "rms_displacement_along_one_axis_at_0_K_Å": {"Ba": 0.041, "Sb": 0.038, "O": 0.072}, "rms_displacement_by_axis_at_298_K_Å": {"Ba": {"a": 0.12, "b": 0.112, "c": 0.121}, "Sb": {"a": 0.101, "b": 0.099, "c": 0.106}, "O": {"a": 0.152, "b": 0.154, "c": 0.148}}}, "ground_state": {"method": "r²SCAN", "program": "dft", "energy_above_hull_meV_per_atom": 0, "magnetic_order": "none"}, "notes_on_the_results": {"notes": ["The zone's boundary is listed only where a wave doubles the cell. The softest mode there has 52% of its kinetic energy on Ba, 31% on O and 17% on Sb. O moves furthest."]}, "run_times": {"this_property": ["r²SCAN single point, 460 runs: from 16 s (33 atoms, 32 k-points) to 70 s (66 atoms, 16 k-points) on 16 vCPUs, summing to 4.7 h.", "r²SCAN DFPT permittivity and Born charges with their ground state (33 atoms, 18 k-points, further k-points of its own for the field's response): 66 s on 16 vCPUs (AMD EPYC).", "phonopy, phonon spectrum and thermal properties from given force constants (33 atoms): 13 s on 4 vCPUs (AMD EPYC).", "phonopy, phonon density of states from given force constants (33 atoms): 5 s on 4 vCPUs (AMD EPYC).", "phonopy, phonon dispersion from given force constants (33 atoms): 2 s on 4 vCPUs (AMD EPYC).", "Together these used 75 vCPU-hours."]}}